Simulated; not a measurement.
{"formula": "Na2CeSbSe4", "space_group": "P2/m", "property": "band gap", "method": {"name": "HSE06, without phonons or spin–orbit coupling", "program": "dft", "known_error": "We have no test on such magnets, and in our tests on 44 magnetic insulators of 3d metals HSE06 missed the measured gap by 0.7 eV on average."}, "notes": ["The least direct gap is taken within one spin.", "HSE06 with spin–orbit coupling isn't set up here for magnets.", "Spin–orbit coupling, which is left out, splits a partly filled f shell, and may change this gap markedly.", "Coordinates of k are in the reciprocal axes of the conventional cell.", "The remaining notes are on the crystal's structure and ground state.", "r²SCAN leaves the 4f electron of trivalent Ce at the Fermi level, which can make an insulator a metal. A partly filled 4f shell has several states in r²SCAN, and a calculation can end in one that is up to 0.1 eV per atom above the lowest.", "r²SCAN+rVV10 can choose the wrong magnetic order, or give one to a crystal that really has none."], "caution": "The crystal's structure or ground state is in some doubt; see the notes after the results.", "values": {"band_gap_eV": 1.59, "gap_type": "between opposite spins", "valence_top_at": "zone-boundary point k = (0, 0.5, 0)", "conduction_bottom_at": "zone-boundary point k = (0, 0, 0.5)", "least_direct_gap_eV": 1.97, "least_direct_gap_at": "zone-boundary point k = (0.5, 0, 0)", "band_gap_with_spin_orbit_eV": null}, "structure": {"cell": {"a": 7.306, "b": 4.205, "c": 7.289, "beta": 109.42}, "sites": [["Na", "1a", 0, 0, 0], ["Na", "1e", 0.5, 0.5, 0], ["Ce", "1f", 0, 0.5, 0.5], ["Sb", "1g", 0.5, 0, 0.5], ["Se", "2m", 0.2544, 0, 0.7392], ["Se", "2n", 0.2613, 0.5, 0.263]], "relaxed_in": "r²SCAN+rVV10", "starting_structure": "a calculated one from the Alexandria database"}, "ground_state": {"method": "r²SCAN+rVV10", "program": "dft", "energy_above_hull_meV_per_atom": 17, "band_gap_eV": 0.39, "magnetic_order": "ferromagnetic", "kind_of_order_is_decided_in_this_method": false}, "notes_on_the_results": {"notes": ["The valence top is in the majority spin, and the conduction bottom in the other.", "The remaining notes are on the crystal's structure and ground state.", "The magnetic order is undecided, since the lowest states are too close to rank with confidence.", "The magnetic order is in doubt, since the runs that ranked the orders may have filled the orbitals differently."]}, "run_times": {"this_property": ["HSE06 single point with band energies (8 atoms, 45 k-points, bands at 10 k-points, spin-polarised): 7.4 min on 16 vCPUs (Intel Xeon)."]}}